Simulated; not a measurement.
{"formula": "ScCrSi", "space_group": "Pnma", "property": "Bader charges", "method": {"name": "r²SCAN, with Bader's analysis of the density", "program": "our DFT code", "known_error": "In our tests on over 100 crystals, our DFT code's and VASP's mean charges of an element differed by 0.01 e in the median, and by about 0.3 e at most, in perchlorates, where our DFT code's match a calculation with all the electrons."}, "notes": ["A Bader charge is not an oxidation state: in a salt it's usually smaller, and in an alloy it also counts how the atoms share the space.", "Our own script averages the atoms' charges, and gives any maximum of the density on a bond between two like atoms of a non-metal or metalloid to those atoms.", "Electrons between the atoms, as in an electride, count as an atom's unless the density has a maximum there.", "The remaining notes are on the crystal's structure and ground state.", "r²SCAN puts the magnetic metals Cr, Fe and Co too low in energy beside many of their compounds, so one that has been made can seem unstable, most of all where that element is among its competing phases.", "r²SCAN can give a metal moments that are too large, or that the real one lacks, and can choose the wrong order.", "r²SCAN's large moments on Cr made several metals' volumes over 5% too large in our tests."], "values": {"mean_charges_e": {"Sc": 1.53, "Cr": 0.29, "Si": -1.82}, "mean_basin_volumes_Å3": {"Sc": 11.5, "Cr": 14.7, "Si": 24.9}}, "structure": {"cell": {"a": 6.71, "b": 3.908, "c": 7.79}, "sites": [["Sc", "4c", 0.0356, 0.25, 0.1795], ["Cr", "4c", 0.1269, 0.25, 0.5556], ["Si", "4c", 0.2567, 0.25, 0.8704]], "relaxed_in": "r²SCAN", "starting_structure": "a calculated one from the Alexandria database"}, "ground_state": {"method": "r²SCAN", "program": "our DFT code", "energy_above_hull_meV_per_atom": 20, "magnetic_order": "antiferromagnetic"}, "notes_on_the_results": {"notes": ["The remaining notes are on the crystal's structure and ground state.", "The crystal lies 20 meV per atom above another structure of this formula, one from our own calculations in space group P4/nmm."]}, "run_times": {"this_property": ["Our DFT code, r²SCAN single point with Bader charges (12 atoms, 450 k-points, spin-polarised): 96 s on 16 vCPUs (Intel Xeon)."]}}